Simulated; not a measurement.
{"formula": "K2SnTe3", "space_group": "Cmce", "property": "refractive index and optical absorption", "method": {"name": "r²SCAN+rVV10 by independent particles, moved to HSE06's gap, without excitons, local fields, phonons or spin–orbit coupling", "program": "dft", "known_error": "In our tests on 54 crystals with direct gaps over 1.2 eV, it missed the refractive index measured below the gap by 3% on average, while Abbe numbers were about a quarter too high, and absorption near the edge was often only half the measured."}, "notes": ["If p, d or f levels of Te form a band edge, spin–orbit coupling mixes them, which can brighten a weak or forbidden transition, though not one that parity forbids.", "The onsets share the error of HSE06's gap. In our tests on 150 semiconductors to which it gave 1 to 4 eV, HSE06 missed the measured gap by 0.3 eV on average, and was up to about 1 eV too narrow in ionic ones.", "Coordinates of k are in the reciprocal axes of the conventional cell.", "The remaining notes are on the crystal's structure and ground state.", "The gap in r²SCAN+rVV10 is typically 20 to 30% too narrow, by our tests.", "With spin–orbit coupling a gap in r²SCAN+rVV10 is usually too narrow, so it needn't be nearer the real one than the gap without."], "caution": "Some of these results are doubtful; see the notes after them.", "values": {"refractive_index_at_long_wavelengths": 2.7, "electronic_permittivity": 7.27, "refractive_index_at_589_nm": 3.71, "refractive_index_at_589_nm_by_polarisation": {"along a": 3.86, "along b": 3.61, "along c": 3.64}, "birefringence_at_long_wavelengths": 0.239, "birefringence_at_589_nm": 0.25, "abbe_number": null, "onset_of_direct_absorption_at_1_per_μm_eV": 2.06, "onset_above_band_gap_eV": 0.42, "onset_of_direct_absorption_at_10_per_μm_eV": 2.19, "direct_absorption_at_589_nm_per_μm": 1.7, "efficiency_of_an_ideal_solar_cell_0.5_μm_thick_by_direct_absorption_percent": 18.3}, "structure": {"cell": {"a": 23.043, "b": 8.608, "c": 8.645}, "sites": [["K", "8d", 0.0775, 0, 0], ["K", "8d", 0.2338, 0, 0], ["Sn", "8d", 0.415, 0, 0], ["Te", "8f", 0, 0.1689, 0.3308], ["Te", "16g", 0.1506, 0.1877, 0.6875]], "relaxed_in": "r²SCAN+rVV10", "starting_structure": "a measured one from the Crystallography Open Database"}, "ground_state": {"method": "r²SCAN+rVV10", "program": "dft", "energy_above_hull_meV_per_atom": 0, "magnetic_order": "none"}, "notes_on_the_results": {"notes": ["Every transition is moved up by 0.44 eV, which makes the least direct gap 1.65 eV, as in HSE06. That is also its band gap, to within 0.02 eV.", "The transition across r²SCAN+rVV10's least direct gap, at the zone-boundary point k = (1, 0, 0), is forbidden or nearly so: its Kane energy 2|p|²/m is under 0.01 eV. The first transition at that point whose mean Kane energy is 1 eV or more lies 0.98 eV higher.", "Direct absorption that is under 1 per μm, but can still matter in a thick piece, begins at the least direct gap of 1.65 eV.", "The polarisations' onsets lie close together: their spread, from where one reaches 1 per μm to where all do, is 0.06 eV.", "Up to 9 eV, the mean ε₂, smoothed by 0.1 eV, has peaks of 10 at 2.5 eV, 9.1 at 4.5 eV and 7.9 at 6.4 eV.", "Light of 589 nm lies above the direct gap, so the index there is the real part of a complex one, which we haven't tested and which can change fast with the wavelength. The mean index doesn't rise from 656 nm to 486, where it is 3.25 and 3.22, so it has no Abbe number.", "Sunlight (AM1.5G) offers 24.3 mA/cm² above the band gap of 1.64 eV, of which a film 500 nm thick on a mirror, with no reflection at its front, absorbs 15.0. With only the radiative loss of a perfect absorber with that gap, a film's efficiency would be 18.3%.", "Spin–orbit coupling, which is left out, narrows the least direct gap by 0.18 eV, and may move the onsets by as much. The absorption at 589 nm could then be much stronger.", "The remaining notes are on the crystal's structure and ground state.", "An estimate puts this formula's other structure higher. It rests on a stored DFT result in the DFT code's r²SCAN, shifted by a fit to the scale of the DFT code's r²SCAN+rVV10. Only the shift depends on a structure that a learned potential relaxed.", "The ground state's band edges weren't searched for again with spin–orbit coupling, so its gap with that may be too wide."]}, "run_times": {"this_property": ["HSE06 single point with band energies (24 atoms, 15 k-points, bands at 7 k-points): 44 s on 32 vCPUs (AMD EPYC).", "r²SCAN+rVV10 single point with independent-particle optics (24 atoms, 24 k-points, 12-point k-mesh for the optics, 305 bands, k·p interpolation between the k-points): 4.3 min on 4 vCPUs (AMD EPYC).", "r²SCAN+rVV10 single point with independent-particle optics (24 atoms, 24 k-points, 1 k-point for the optics, 41 empty bands): 32 s on 16 vCPUs (AMD EPYC).", "Together these used 49 vCPU-minutes."]}}